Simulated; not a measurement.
{"material": "amorphous SiO₂/largely crystalline HfO₂ with an oxide layer of 75% Nd and 25% Sr", "family": "dipole layers between amorphous silica and largely crystalline hafnia", "design": {"dopant": "Nd", "codopant": "Sr", "share": 25}, "added_cations_1e14_per_cm2": {"Nd": 5.44, "Sr": 1.81}, "method": "Learned potentials made this structure. NEP89 quenched the two films, and PET-MAD relaxed them, and then, with every mass set to 25 u, melted the middle of the stack at 5000 K, held it at 3200 K for 4.5 ps, cooled it to 1400 K in 9 ps and then to 100 K, and relaxed it. r²SCAN in our DFT code at 500 eV (PAW, Γ point, dipole correction) then relaxed it for up to 12 steps, towards 0.12 eV/Å. Atoms tagged 0 stayed where the potentials put them, and those tagged 2 moved as one body. The undoped stacks' and crystalline oxides' values were calculated beforehand in our DFT code, with the same PAW files. A threshold shift is the vacuum step of a blank, which is the same stack with a layer of HfO₂, less this stack's. The learned potential is poor for open 4f shells, so it melted La in place of Nd, and only the DFT relaxation tells the two apart. There Nd is trivalent, with its 4f electrons held in the core, so their levels are left out of the gap.", "check_against_measurements": "This method missed its check: for six elements, differences between mean shifts were 0.32 V off, where 0.25 was allowed and predicting no change gives 0.44. That supports a large change's direction, and not its size. The other quantities are unchecked. No measured shift was compared for Nd. Measured with Sr alone, in other stacks: the most negative of five caps of unknown dose (Kirsch et al., Applied Physics Letters, 2008), whose shifts were 0.25 to 0.6 V in size (Sivasubramani et al., VLSI Symposium 2007).", "limits": "There is no silicon channel, gate metal or fixed charge, and the layer was put at the interface by hand. The potentials have no explicit long-range electrostatics. PET-MAD's energies favour large dipoles more than r²SCAN's do, so it probably exaggerates differences between layers. The slab's free faces can set its gap. The melt's height is fixed by an assumed volume for each oxide, which the added thickness mostly repeats.", "note": "This is one small glass. Its step scatters from glass to glass by 0.6 to 1.2 V, depending on the layer, so only the mean of many is a prediction. A state's shares are as our DFT code divides it among the atoms, and another division would give other shares.", "caution": "Some of these results are doubtful; see the notes after them.", "zero_of_the_shifts": "The blank only adds HfO₂ to HfO₂, which should shift nothing, yet its vacuum step lies 0.26 ± 0.05 V from that of the stack with no layer, for an unknown cause. So the zero of these shifts is unsure by about that much, and those from the blank were mostly more negative than the measured ones.", "threshold_shift_of_all_cells_V": {"mean": -0.916, "standard_error": 0.079, "cells": 127, "mean_from_the_stack_with_no_layer": -0.652}, "r2SCAN": {"vacuum_step_hafnia_less_silica_eV": 0.082, "slab_gap_eV": 3.733, "highest_filled_state_shares": {"O": 0.95, "Si": 0.0, "Hf": 0.04, "Nd": 0.0, "Sr": 0.0}, "lowest_empty_state_shares": {"O": 0.65, "Si": 0.26, "Hf": 0.0, "Nd": 0.06, "Sr": 0.02}, "threshold_shift_V": -2.009, "largest_force_left_eV_per_angstrom": 0.049, "dopants": {"Nd": {"effective_coordination_number": 5.54, "oxygen_bond_angstrom": 2.399, "share_of_its_oxygens_on_Si": 0.52, "share_of_its_oxygens_on_Hf": 0.52}, "Sr": {"effective_coordination_number": 5.24, "oxygen_bond_angstrom": 2.567, "share_of_its_oxygens_on_Si": 1.0, "share_of_its_oxygens_on_Hf": 0.1}}, "Si_O_Si_bridges": 41, "oxygens_on_one_Si": 14, "O_O_bonds": 0}, "structure_from_the_learned_potentials": {"cell_angstrom": [10.5, 10.5, 29.0], "elements": "O O O O Si O O Si Si Si O O Si O O O O Si Si O O O O O Si Si O Si O O O O O Si Si Si O Si Si Si Si O O O O O O Si O O O O O O O O O O Si Si Si O O Si O O Si O O O Si O O O O O Hf O O Hf O O O O Hf O O O O O O O Hf O Hf O Hf O O Hf O O Hf Hf Hf Hf O Hf Hf O O Hf O O Hf O O O O O O Hf Hf O Hf O O O O O Hf Hf Hf O O Hf O Hf O O Hf O O O O O O Nd O O O O Nd Sr Nd Sr O Nd Nd O O Nd O", "tags": "1011010000011000100100010110010101111111100011011001010111101110100100012111122221221221111122111222111211122112121221212111211212122222122112221111111111111111111", "positions_angstrom": [[2.007, 9.058, 10.0], [8.428, 9.501, 7.243], [2.962, 1.623, 11.29], [10.493, 5.168, 12.649], [6.46, 1.243, 5.766], [5.991, 7.124, 11.832], [7.334, 5.438, 5.483], [0.918, 10.482, 6.28], [5.293, 10.36, 8.011], [8.407, 6.592, 5.942], [3.147, 2.494, 5.849], [9.249, 7.83, 16.261], [7.046, 8.141, 12.558], [2.041, 4.934, 5.819], [6.105, 4.55, 7.733], [6.341, 0.931, 7.359], [5.308, 10.313, 9.639], [0.314, 2.493, 8.093], [7.405, 8.448, 7.938], [4.284, 2.94, 9.735], [0.814, 1.424, 7.003], [8.409, 8.034, 5.111], [5.873, 8.886, 7.55], [10.188, 5.226, 10.001], [0.693, 5.272, 6.687], [2.518, 7.716, 14.971], [6.712, 9.607, 11.897], [3.574, 0.929, 5.894], [9.287, 2.164, 8.486], [5.167, 5.385, 9.789], [3.861, 0.274, 7.37], [6.882, 8.245, 14.163], [2.281, 0.068, 5.382], [0.729, 9.28, 9.093], [0.805, 5.052, 11.332], [9.974, 1.171, 13.003], [3.786, 0.193, 13.112], [0.559, 6.492, 9.38], [9.244, 1.191, 9.93], [3.523, 3.059, 14.842], [2.502, 0.314, 14.108], [7.872, 6.982, 7.434], [10.147, 10.115, 5.332], [5.003, 0.852, 5.096], [1.137, 0.941, 13.427], [10.28, 7.896, 9.359], [0.218, 3.897, 7.352], [6.386, 0.244, 10.828], [9.37, 10.195, 13.221], [9.927, 5.966, 5.916], [1.153, 6.205, 7.915], [4.222, 2.798, 13.37], [7.592, 0.254, 5.106], [1.181, 7.164, 14.242], [3.555, 4.084, 7.86], [7.687, 0.833, 10.083], [2.033, 4.029, 11.08], [5.661, 1.426, 11.663], [2.695, 2.795, 10.24], [6.264, 4.364, 6.101], [4.207, 1.555, 12.332], [10.201, 10.431, 9.604], [1.575, 6.469, 10.709], [4.898, 4.13, 8.773], [1.498, 2.434, 9.204], [6.743, 2.852, 5.651], [3.355, 4.049, 6.234], [9.807, 1.703, 11.398], [0.94, 9.397, 7.484], [4.732, 4.597, 5.546], [8.635, 9.6, 5.633], [7.385, 8.243, 9.518], [4.516, 9.542, 22.088], [2.668, 7.588, 16.554], [8.491, 7.474, 12.163], [3.187, 4.229, 20.233], [6.992, 2.523, 19.691], [7.285, 0.796, 23.848], [1.988, 9.54, 21.882], [0.745, 2.542, 23.471], [7.285, 7.798, 23.86], [7.164, 5.519, 14.917], [7.285, 4.291, 23.854], [4.842, 4.296, 23.897], [9.444, 7.782, 18.224], [4.842, 7.79, 23.899], [4.521, 2.544, 22.083], [8.396, 7.801, 20.206], [2.82, 7.773, 20.146], [8.358, 4.288, 20.236], [3.173, 0.862, 20.296], [8.2, 9.607, 18.176], [5.99, 2.543, 23.477], [9.764, 9.542, 22.091], [4.418, 4.259, 18.192], [5.829, 7.814, 19.441], [9.727, 0.746, 18.573], [4.843, 0.795, 23.899], [7.236, 6.051, 21.899], [5.989, 9.542, 23.48], [3.416, 9.594, 18.271], [0.65, 4.211, 20.019], [4.116, 7.693, 17.952], [0.74, 6.043, 23.473], [1.91, 2.527, 19.714], [7.012, 9.536, 19.791], [3.951, 7.146, 14.36], [3.402, 7.792, 22.368], [5.985, 6.043, 23.48], [8.43, 2.531, 18.296], [8.376, 0.773, 20.254], [8.649, 7.794, 22.382], [4.637, 3.459, 15.918], [7.235, 9.544, 21.895], [5.71, 6.907, 15.352], [4.519, 6.044, 22.08], [10.098, 4.296, 23.901], [5.957, 0.678, 19.414], [2.038, 7.796, 23.846], [3.158, 2.654, 18.098], [9.765, 6.046, 22.087], [9.676, 4.333, 18.587], [1.865, 5.869, 19.82], [5.923, 2.829, 17.963], [3.405, 4.294, 22.365], [9.595, 4.322, 16.446], [0.726, 0.836, 19.914], [1.992, 2.545, 21.882], [8.211, 5.967, 18.243], [2.039, 4.29, 23.839], [2.052, 9.711, 19.751], [3.407, 0.793, 22.365], [8.653, 4.295, 22.38], [10.098, 0.794, 23.9], [9.768, 2.546, 22.087], [0.744, 9.54, 23.472], [0.31, 9.186, 18.757], [8.656, 0.794, 22.377], [2.038, 0.79, 23.836], [5.307, 5.901, 17.13], [6.995, 6.107, 19.79], [1.989, 6.049, 21.886], [10.096, 7.791, 23.904], [7.241, 2.548, 21.893], [2.306, 9.361, 14.687], [2.178, 3.878, 14.862], [0.414, 2.592, 18.172], [7.472, 6.188, 10.338], [9.934, 0.58, 16.592], [5.475, 8.48, 16.616], [5.806, 4.49, 19.729], [0.264, 6.261, 18.612], [4.728, 0.841, 17.285], [3.947, 7.524, 10.597], [0.542, 2.523, 15.806], [0.266, 8.442, 12.301], [3.157, 5.865, 18.347], [8.175, 9.958, 15.513], [9.575, 6.022, 14.8], [6.611, 1.084, 15.859], [2.979, 1.422, 15.253], [7.16, 3.333, 15.991], [9.401, 2.233, 14.06]]}, "structure_after_r2SCAN": {"cell_angstrom": [10.5, 10.5, 29.0], "elements": "O O O O Si O O Si Si Si O O Si O O O O Si Si O O O O O Si Si O Si O O O O O Si Si Si O Si Si Si Si O O O O O O Si O O O O O O O O O O Si Si Si O O Si O O Si O O O Si O O O O O Hf O O Hf O O O O Hf O O O O O O O Hf O Hf O Hf O O Hf O O Hf Hf Hf Hf O Hf Hf O O Hf O O Hf O O O O O O Hf Hf O Hf O O O O O Hf Hf Hf O O Hf O Hf O O Hf O O O O O O Nd O O O O Nd Sr Nd Sr O Nd Nd O O Nd O", "tags": "1011010000011000100100010110010101111111100011011001010111101110100100012111122221221221111122111222111211122112121221212111211212122222122112221111111111111111111", "positions_angstrom": [[1.895, 8.996, 10.068], [8.428, 9.501, 7.243], [2.928, 1.523, 11.142], [10.272, 4.874, 12.557], [6.46, 1.243, 5.766], [6.051, 7.033, 11.785], [7.334, 5.438, 5.483], [0.918, 10.482, 6.28], [5.293, 10.36, 8.011], [8.407, 6.592, 5.942], [3.147, 2.494, 5.849], [9.186, 7.986, 15.825], [7.101, 8.1, 12.414], [2.041, 4.934, 5.819], [6.105, 4.55, 7.733], [6.341, 0.931, 7.359], [5.263, 10.342, 9.618], [0.314, 2.493, 8.093], [7.405, 8.448, 7.938], [4.277, 2.939, 9.728], [0.814, 1.424, 7.003], [8.409, 8.034, 5.111], [5.873, 8.886, 7.55], [10.08, 5.189, 9.907], [0.693, 5.272, 6.687], [2.329, 7.766, 14.491], [6.704, 9.548, 11.791], [3.574, 0.929, 5.894], [9.287, 2.164, 8.486], [5.19, 5.343, 9.815], [3.861, 0.274, 7.37], [6.932, 8.236, 14.006], [2.281, 0.068, 5.382], [0.685, 9.249, 9.082], [0.658, 4.95, 11.289], [9.768, 1.299, 12.849], [3.657, 0.209, 13.044], [0.485, 6.47, 9.364], [9.188, 1.179, 9.858], [3.38, 3.13, 14.572], [2.275, 0.409, 13.9], [7.872, 6.982, 7.434], [10.147, 10.115, 5.332], [5.003, 0.852, 5.096], [0.938, 1.148, 13.254], [10.219, 7.875, 9.272], [0.218, 3.897, 7.352], [6.361, 0.215, 10.774], [9.189, 10.314, 13.021], [9.927, 5.966, 5.916], [1.153, 6.205, 7.915], [4.089, 2.834, 13.119], [7.592, 0.254, 5.106], [1.038, 7.103, 13.793], [3.555, 4.084, 7.86], [7.638, 0.81, 9.999], [1.974, 4.01, 11.026], [5.652, 1.37, 11.656], [2.679, 2.785, 10.202], [6.264, 4.364, 6.101], [4.153, 1.508, 12.211], [10.157, 10.407, 9.602], [1.396, 6.412, 10.753], [4.898, 4.13, 8.773], [1.499, 2.424, 9.166], [6.743, 2.852, 5.651], [3.355, 4.049, 6.234], [9.703, 1.827, 11.262], [0.94, 9.397, 7.484], [4.732, 4.597, 5.546], [8.635, 9.6, 5.633], [7.408, 8.237, 9.507], [4.361, 9.708, 21.611], [2.623, 7.666, 16.039], [8.545, 7.419, 12.06], [3.042, 4.394, 19.757], [6.886, 2.673, 19.243], [7.13, 0.962, 23.371], [1.832, 9.706, 21.405], [0.59, 2.709, 22.993], [7.13, 7.964, 23.382], [6.947, 5.544, 14.536], [7.13, 4.457, 23.377], [4.687, 4.462, 23.419], [9.33, 7.94, 17.774], [4.687, 7.956, 23.422], [4.366, 2.711, 21.606], [8.255, 7.972, 19.733], [2.688, 7.946, 19.667], [8.221, 4.44, 19.756], [3.034, 1.024, 19.812], [8.072, 9.762, 17.694], [5.835, 2.709, 23.0], [9.609, 9.708, 21.614], [4.287, 4.418, 17.79], [5.692, 7.988, 18.973], [9.613, 0.904, 18.094], [4.688, 0.961, 23.422], [7.081, 6.217, 21.422], [5.834, 9.708, 23.003], [3.266, 9.758, 17.764], [0.508, 4.382, 19.553], [3.992, 7.868, 17.52], [0.585, 6.209, 22.996], [1.766, 2.691, 19.248], [6.884, 9.693, 19.325], [3.771, 7.322, 13.747], [3.247, 7.959, 21.891], [5.83, 6.21, 23.003], [8.298, 2.688, 17.805], [8.243, 0.938, 19.769], [8.494, 7.96, 21.904], [4.54, 3.55, 15.58], [7.08, 9.71, 21.418], [5.527, 6.952, 14.95], [4.364, 6.211, 21.603], [9.942, 4.463, 23.424], [5.824, 0.818, 18.956], [1.883, 7.962, 23.369], [3.046, 2.797, 17.668], [9.61, 6.212, 21.61], [9.539, 4.513, 18.135], [1.729, 6.038, 19.349], [5.807, 3.002, 17.573], [3.25, 4.46, 21.888], [9.41, 4.477, 15.987], [0.587, 1.002, 19.446], [1.837, 2.711, 21.405], [8.081, 6.134, 17.787], [1.884, 4.456, 23.362], [1.921, 9.878, 19.274], [3.252, 0.959, 21.888], [8.498, 4.461, 21.903], [9.943, 0.96, 23.422], [9.613, 2.713, 21.61], [0.589, 9.706, 22.995], [0.186, 9.355, 18.287], [8.5, 0.96, 21.9], [1.883, 0.957, 23.359], [5.178, 6.028, 16.72], [6.848, 6.274, 19.319], [1.834, 6.215, 21.409], [9.941, 7.957, 23.426], [7.086, 2.715, 21.416], [1.894, 9.396, 14.213], [2.078, 3.999, 14.543], [0.287, 2.767, 17.706], [7.424, 6.137, 10.222], [9.83, 0.739, 16.13], [5.342, 8.563, 16.155], [5.665, 4.672, 19.319], [0.139, 6.422, 18.142], [4.586, 1.067, 16.932], [3.766, 7.262, 11.162], [0.347, 2.758, 15.398], [0.215, 8.673, 12.12], [3.031, 6.037, 17.895], [8.014, 10.075, 15.213], [9.27, 6.17, 14.399], [6.432, 1.171, 15.504], [2.771, 1.51, 15.042], [7.075, 3.363, 15.622], [9.093, 2.344, 13.857]]}, "notes_on_the_results": {"known_limit": "Where our DFT code holds a lanthanide's 4f shell in the core, it uses pslibrary's PAW files with an added f projector. That projector was set by agreement with VASP, so a repeat in VASP isn't wholly independent. "}, "run_times": ["melt and quench of 2 cells with the learned potential PET-MAD, 64 runs (163 atoms): 2,033 to 6,012 s each on 4 vCPUs (AMD EPYC, Intel Xeon).", "r²SCAN relaxation in our DFT code, 127 runs (163 atoms): 137 to 803 s each on 16 vCPUs (AMD EPYC, Intel Xeon).", "HSE06 single point in our DFT code, 4 runs (163 atoms): 498 to 912 s each on 16 vCPUs (AMD EPYC, Intel Xeon)."]}